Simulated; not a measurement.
{"formula": "Ag8Zn2Sn", "space_group": "P2/m", "property": "Mössbauer parameters", "of": {"nucleus": "119Sn"}, "method": {"name": "r²SCAN", "program": "dft", "known_error": "In our tests its isomer shifts missed 27 measured ones by 0.12 mm/s on average, and its splittings were typically a quarter off, and too large for tin(II)."}, "notes": ["The parameters are for atoms at rest. Velocities are for the γ ray of 23.87 keV. The splitting has the sign of eQVzz, for the excited level's tabulated quadrupole moment Q of −132 mb (Stone, IAEA, INDC(NDS)-0833, 2021).", "The isomer shift is against CaSnO₃ or SnO₂, from the density at the nucleus by a straight line that is fitted to the measured shifts of 27 sites. How well it ranks similar crystals hasn't been tested.", "Spin–orbit coupling is left out, which can move the gradients at and beside Sn. In our tests it moved some heavy elements' by next to nothing, and Bi's in Bi₂Se₃ by over half.", "The remaining notes are on the crystal's structure and ground state.", "r²SCAN puts grey tin, the reference for Sn, about 0.1 eV per atom too far below white tin, the metal (against the real difference in Mehl et al., arXiv:2010.07168). So a metal's formation energy can be about 0.1 eV too high for each Sn atom, as our fit to measured intermetallics also finds, with a wide scatter. That changes its energy above the hull only where elemental Sn is a competing phase."], "structure": {"cell": {"a": 5.704, "b": 4.57, "c": 8.049, "beta": 108.81}, "sites": [["Ag", "2m", 0.0503, 0, 0.792], ["Ag", "2m", 0.4053, 0, 0.1415], ["Ag", "2n", 0.2763, 0.5, 0.7233], ["Ag", "2n", 0.2796, 0.5, 0.3593], ["Zn", "2m", 0.2752, 0, 0.5352], ["Sn", "1b", 0, 0.5, 0]], "relaxed_in": "r²SCAN", "starting_structure": "a calculated one from the Alexandria database"}, "values": {"sites": {"Sn": {"isomer_shift_mm_per_s": 2.08, "quadrupole_splitting_mm_per_s": -0.82, "Vzz_1e21_V_per_m2": 9.58, "asymmetry": 0.44, "Vzz_axis": "at 81° to its shortest bond (to Ag)"}}}, "ground_state": {"method": "r²SCAN", "program": "dft", "energy_above_hull_meV_per_atom": 76, "magnetic_order": "none"}, "notes_on_the_results": {"notes": ["At Sn, a coarser mesh of k-points changes the quadrupole splitting by 0.05 mm/s.", "By Löwdin's projections, Sn's valence shell holds 1.69 s and 3.34 p electrons, of which the p orbital along the axis of Vzz holds 1.05 electrons, and the two across it 1.14 each on average. These counts move charge from anions to cations, so they compare only between sites with like neighbours, and to about 0.03 electron. In our tests an imbalance of under 0.2 electron followed the gradient poorly. In a few test crystals an s electron was worth about +3.6 mm/s of shift, and a p electron −0.4."]}, "run_times": {"this_property": ["r²SCAN single point with electric field gradients, 2 runs (11 atoms): 26 s (480 k-points) and 43 s (972 k-points) on 16 vCPUs (Intel Xeon).", "r²SCAN single point (11 atoms, 480 k-points): 31 s on 16 vCPUs (Intel Xeon).", "Together these used 27 vCPU-minutes."]}}